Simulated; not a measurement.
{"formula": "Mn2Co2NiRhAl2", "space_group": "P-4m2", "property": "optical response and colour of a metal", "method": {"name": "r²SCAN", "program": "dft", "known_error": "In our tests on 21 metals, its reflectance near 633 nm missed the measured one by 4 percentage points in the median, but by 19 to 28 in copper, TiN and AuAl₂, and in an earlier test by 38 in VN."}, "notes": ["The spectrum is that of independent particles, without local fields or spin–orbit coupling. The free electrons' damping isn't calculated, but taken as 0.1 eV. The transitions between bands are smeared by 0.1 eV, and their lifetimes, which would smooth peaks and dips, are left out.", "A reflectance is a flat surface's at normal incidence, and the colour is that of its mirror reflection in daylight. They and ε are means over polarisations. The film is free-standing and has that mean ε, and the sunlight is AM1.5G. The sphere is far smaller than the wavelength, and a value for a range is a mean over photon energy. The dip is the lowest clear local minimum from 390 to 750 nm, and its place is only rough.", "These are the figures of the magnetic order that is given, and can change much with that order. The plasma energy and colour can be far off if the moments are false.", "The lowest plasmon is taken as the first energy at which ε₁ rises through zero with an ε₂ under 2, or under 5 if that zero is sharp. The strongest peak of energy loss can lie far higher. Over 8 eV ε₁ often grazes zero, so the plasmon can be many eV wide, and another zero could have counted. Its energy hasn't been tested against measurement.", "The remaining notes are on the crystal's structure and ground state.", "r²SCAN puts the magnetic metals Cr, Fe and Co too low in energy beside many of their compounds, so one that has been made can seem unstable, most of all where that element is among its competing phases.", "r²SCAN can give a metal moments that are too large, or that the real one lacks, and can choose the wrong order."], "values": {"unscreened_plasma_energy_of_free_electrons_eV": 3.69, "least_unscreened_plasma_energy_over_polarisations_eV": 3.63, "polarisation_of_plasmon_and_onset": "none, as they are those of the mean ε", "lowest_plasmon_eV": 16.81, "interband_onset_eV": null, "reflectance_percent": {"450 nm": 46, "550 nm": 52, "633 nm": 50, "650 nm": 50}, "permittivity_at_633_nm": {"ε1": 11, "ε2": 22}, "dip_in_reflectance": {"wavelength_nm": 440, "reflectance_percent": 45}, "interband_ε2": {"0.5 eV": 35, "0.75 eV": 25, "1 eV": 20, "1.25 eV": 16, "1.5 eV": 15, "2 eV": 22, "3 eV": 17, "5 eV": 7.2}, "colour_CIELAB": {"L*": 77, "a*": -3, "b*": 5, "C*": 6}, "sunlight_absorbed_by_an_opaque_piece_percent": 49, "daylight_through_a_10_nm_film_percent": 20, "width_of_hyperbolic_range_eV": 0.0, "absorption_of_a_small_sphere_in_water_um2_per_um3": {"400 to 700 nm": 12, "700 to 1350 nm": 5.8}, "mean_interband_ε2_from_800_to_2500_nm": 21}, "structure": {"cell": {"a": 4.098, "c": 5.8}, "sites": [["Mn", "2g", 0, 0.5, 0.242], ["Co", "1a", 0, 0, 0], ["Co", "1c", 0.5, 0.5, 0.5], ["Ni", "1b", 0.5, 0.5, 0], ["Rh", "1d", 0, 0, 0.5], ["Al", "2g", 0, 0.5, 0.7531]], "relaxed_in": "r²SCAN", "starting_structure": "a calculated one from the Open Quantum Materials Database"}, "ground_state": {"method": "r²SCAN", "program": "dft", "energy_above_hull_meV_per_atom": 53, "magnetic_order": "ferromagnetic"}, "notes_on_the_results": {"notes": ["The free electrons' plasma energy is 3.69 eV (3.7 across c and 3.6 along c). The mean ε₁ first rises through zero at 1.02 eV, but with an ε₂ of 20 that is too damped to count as a plasmon. The lowest zero that is sharp, or has little loss, is the plasmon at 16.81 eV.", "Up to 8 eV, the mean ε₂ of the transitions between bands has a local peak of 23 at 2.1 eV. It is already over 1 at 0.3 eV, the lowest energy that is looked at, so no onset is given. A clear window, in which it stays under 1 just above the plasmon, is looked for only where the plasmon lies under 5 eV.", "The absorption of a small sphere of it in water has no strong, clear peak between 0.5 and 5 eV, but rises to 69 μm² per μm³ by 5 eV. The sphere's plasmon needs ε₁ near −3.5 and a small ε₂.", "From 6.49 eV to 6.71 eV, ε₁ is negative for one polarisation and positive for another, and that is the widest of several such stretches. But to count as hyperbolic it has to be larger in size than ε₂ in both, and no such range is 0.05 eV wide. Within that stretch it comes nearest at 6.60 eV, where ε is 0.33 + 5.8i across c and −0.30 + 5.6i along c."]}, "run_times": {"this_property": ["r²SCAN single point with independent-particle optics (8 atoms, 864 k-points, 123 bands, k·p interpolation between the k-points, spin-polarised): 4.2 min on 4 vCPUs (AMD EPYC)."]}}